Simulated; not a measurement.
{"formula": "CeNi2B2C", "space_group": "I4/mmm", "property": "electric field gradients and quadrupole couplings", "method": {"name": "r²SCAN", "program": "our DFT code", "known_error": "In our tests on 74 crystals, none a known magnet or with a U, 83 quadrupole couplings lay typically 10% from the measured ones, but small ones can be far off, and in four salts with nearly degenerate d orbitals Fe's Mössbauer splittings were mostly 1.6 to 3 times too large."}, "notes": ["The gradients are for atoms at rest. Vzz is the tensor's principal value of largest size. A coupling is the size of eQVzz/h, for the isotope's tabulated quadrupole moment Q (Stone, IAEA, INDC(NDS)-0833, 2021).", "Spin–orbit coupling is left out, which can move the gradients at and beside Ce. In our tests it moved some heavy elements' by next to nothing, and Bi's in Bi₂Se₃ by over half.", "The gradient at Ni is less sure than the known error says. In our repeats of gradients over 0.3 × 10²¹ V/m² that passed our other checks, our DFT code's and VASP's sizes differed by over a quarter at 17 of 48 sites of Ni and 12 of 44 of Ir, against 4% of all others.", "The gradients are those of the magnetic state, whose order, uneven filling of the orbitals or slight distortion can give a site a gradient or an asymmetry that the structure's symmetry forbids. Where it makes a site's atoms differ, the largest is given. An NQR line leaves out the hyperfine field of that order, which would split it.", "The remaining notes are on the crystal's structure and ground state.", "r²SCAN leaves the 4f electron of trivalent Ce at the Fermi level, which can make an insulator a metal. A partly filled 4f shell has several states in r²SCAN, and a calculation can end in one that is up to 0.1 eV per atom above the lowest.", "r²SCAN can give a metal moments that are too large, or that the real one lacks, and can choose the wrong order."], "caution": "Some of these results are doubtful; see the notes after them.", "structure": {"cell": {"a": 3.633, "c": 10.104}, "sites": [["Ce", "2a", 0, 0, 0], ["Ni", "4d", 0, 0.5, 0.25], ["B", "4e", 0, 0, 0.3518], ["C", "2b", 0, 0, 0.5]], "relaxed_in": "r²SCAN", "starting_structure": "a calculated one from the Materials Project"}, "values": {"sites": {"Ce": {"Vzz_1e21_V_per_m2": null}, "Ni": {"Vzz_1e21_V_per_m2": 2.82, "asymmetry": 0.0, "isotope": "61Ni", "quadrupole_coupling_size_MHz": 11.1, "highest_NQR_line_MHz": 5.53}, "B": {"Vzz_1e21_V_per_m2": -1.11, "asymmetry": 0.0, "Vzz_axis": "along c (towards a neighbouring C)", "isotope": "11B", "quadrupole_coupling_size_MHz": 1.09, "highest_NQR_line_MHz": 0.543}, "C": {"Vzz_1e21_V_per_m2": -1.7, "asymmetry": 0.0}}}, "ground_state": {"method": "r²SCAN", "program": "our DFT code", "energy_above_hull_meV_per_atom": 0, "magnetic_order": "ferromagnetic"}, "notes_on_the_results": {"notes": ["In 10²¹ V/m², Vzz comes out as +13.0 (asymmetry 0.00) at Ce. That isn't given as a value, since the f shell may be partly filled, and this calculation can't be relied on for which of its orbitals are filled.", "By Löwdin's projections, B's p orbital along the axis of Vzz holds 0.94 electrons, and the two across it 0.87 each on average. These counts move charge from anions to cations, so they compare only between sites with like neighbours, and to about 0.03 electron. In our tests an imbalance of under 0.2 electron followed the gradient poorly.", "At Ni and C, a coarser mesh of k-points may change the gradient by up to a quarter, or by 0.04 × 10²¹ V/m² where it is small."]}, "run_times": {"this_property": ["Our DFT code, r²SCAN single point with electric field gradients, 2 runs (6 atoms, spin-polarised): 54 s (3,087 k-points) and 79 s (6,561 k-points) on 16 vCPUs (AMD EPYC).", "Our DFT code, r²SCAN single point (6 atoms, 1,600 k-points, spin-polarised): 76 s on 4 vCPUs (AMD EPYC).", "Together these used 41 vCPU-minutes."]}}